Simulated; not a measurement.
{"fragment": "N2H4", "formula": "H4N2", "covered_by": "(MeCp)*, 3 in the cell, or 1.9 a nm²", "abbreviations": {"MeCp": "methylcyclopentadienyl, C6H7"}, "face": "Ru(0001)", "about": "Part of a network of reactions for the thermal atomic layer deposition of Ru on itself. The slab was cut from the crystal at rev-vdW-DF2's lattice (a = 2.711, c = 4.276 Å), and is 6.4 Å thick, with its lowest 50% of atoms held. In rev-vdW-DF2's tests of this slab with Cl, CO and an adatom, a finer k-mesh than the energies' moved an energy of adsorption by up to 0.01 eV (0.5%), a wider cell (where the site was the same) by 0.01 eV (0.6%), and more held layers by 0.07 eV (3.3%), where the percentages are of those energies' mean size.", "method": "Plane-wave PAW DFT in our DFT code. rev-vdW-DF2 made the structures and vibrations, from starts that learned potentials proposed, and r²SCAN+rVV10, optB88-vdW and RPBE are single points on those structures. optB88-vdW is close kin to rev-vdW-DF2, so their agreement shows little. RPBE has no dispersion, so it binds large fragments too weakly, to the slab and to each other. A star marks what is adsorbed. Energies are electronic, with no zero-point energy unless they say so. PET-MAD ran with D3 dispersion. The slab is Ru100, with its lowest 50 atoms held, in a cell of 1.59 nm² by 22.5 Å, with a dipole correction. Its k-mesh is 2×2 shifted for structures and 3×3 shifted for energies, which are extrapolated from a Gaussian smearing of 0.2 eV. Each energy had a search for lower electronic states. rev-vdW-DF2's also tested for a magnet, and the other methods have spin only where it found one. In a bond or a structure the slab's atoms are marked (s) and the layer's (l), and z is from the slab's highest atom under the layer alone. Atoms count as bonded within 1.22 times the sum of their covalent radii plus 0.1 Å, and hollows of different stacking aren't told apart. Wavenumbers are with the slab held still, so by the reduced mass the stretch of a bond to one of its atoms is too low, by up to about half where that atom is much the lighter. The layer is held still too, so the stretch of a heavy atom's bond to one of its light atoms can be several times too low. The layer's copies are spectators, and whatever the equation names is added to them. Every structure has that same count, which stay whole on the slab but are arranged anew, and its energy is taken against the layer alone, as its own search arranged it, which needn't be the lowest way. What is added can squeeze the spectators into the rest of a small cell, which can cost more than on a wide face at this coverage. Only a metal atom that is added, bare or in a complex, may bond to spectators, and not if one of its ligands is their like. Any other bond to one counts as another species, and so as another step. Whether such a layer would form, or last at a process's temperature, isn't tested here.", "the_layer_alone_in_rev-vdW-DF2": {"copies_by_their_bonds": {"C to 1 Ru (×5)": 2, "C to 1 Ru (×4); C to 2 Ru": 1}}, "known_errors": ["Against 9 binding energies of H, O and small molecules on Ru, Rh and Ir, derived from measurements, the mean absolute error was 0.33 eV (29% of the mean size) in rev-vdW-DF2, 0.49 (43%) in r²SCAN+rVV10, 0.33 (29%) in optB88-vdW and 0.29 (25%) in RPBE. In rev-vdW-DF2, all of them were too strong. RPBE's error is mostly that of NH₃ and two alkanes, which it binds too weakly or not at all. In rev-vdW-DF2, 7 differences between them of over 0.2 eV (0.61 on average) were 25% off, and 100% had the right sign. So rev-vdW-DF2 missed our pass mark (0.2 eV and 25%, with differences under 50% off and 85% right in sign). Trends between faces are barely tested. No measured case had a halogen, a precursor or a large ligand, or was on Mo or a compound.", "That check is of clean faces. Among spectators only two values were checked, water's binding among O on Ru and CO's barrier to burning among O on Rh (with 0.44 of a layer, against the measured 0.5), and the mean absolute error was 0.18 eV (20% of the mean size) in rev-vdW-DF2, 0.33 (37%) in r²SCAN+rVV10, 0.18 (21%) in optB88-vdW and 0.27 (30%) in RPBE. These are too few for a pass.", "A lower arrangement may exist. A fragment that is no step's reactant has seldom had such a start.", "Of 161 random states and tops on covered faces, a search twice as long from another seed found one lower by over 0.1 eV for 29 (18%), by 1.12 eV at most, and only a higher one for 25. It found one for 1 of the 2 that had none.", "In 14 random cases with no spin in the narrower cells, VASP's r²SCAN+rVV10 gave the saddles' heights over their two ends within 0.008 eV of this program's on average (1.0% of their mean size), and 0.04 eV at worst."], "search": "The learned potential PET-MAD relaxed 73 starts, and then 32 changes to the lowest. Another learned potential relaxed the lowest again. DFT relaxed 4 of the proposed structures.", "reaction": "N2H4(g) → N2H4*", "its_energy_eV": {"covered": {"rev-vdW-DF2": -1.13, "r²SCAN+rVV10": -1.24, "optB88-vdW": -1.15, "signs": "agree"}, "clean": {"rev-vdW-DF2": -1.74, "r²SCAN+rVV10": -1.91, "optB88-vdW": -1.68, "RPBE": -0.78}}, "rise_from_the_clean_face_eV": {"rev-vdW-DF2": 0.61, "r²SCAN+rVV10": 0.67, "optB88-vdW": 0.53, "signs": "agree"}, "in_rev-vdW-DF2": {"bonded": "N to 1 Ru", "bonded_on_the_clean_face": "N to 1 Ru (×2)", "bonds_to_the_slab_Å": {"N4–Ru(s)": [2.19]}, "own_bonds_Å": {"N1–H2": 1.03, "N1–H3": 1.04, "N1–N4": 1.47, "N4–H5": 1.03, "N4–H6": 1.03}, "bader_charge_e": 0.08, "bader_charges_e": {"N1": -0.65, "H2": 0.34, "H3": 0.34, "N4": -0.68, "H5": 0.37, "H6": 0.37}, "work_function_eV": {"the_layer_alone": 3.84, "with_it": 3.75}, "wavenumbers_cm-1": "63 85 114 210 266 378 511 884 1052 1084 1173 1412 1549 1596 3192 3259 3300 3375", "to_the_nearest_spectators_Å": ["H5–H(l) 2.37", "H3–H(l) 2.47", "H2–H(l) 2.96"], "structure_Å": "N1 0.00 0.00 2.88; H2 0.34 0.91 2.53; H3 0.67 -0.67 2.45; N4 -1.24 -0.22 2.13; H5 -1.63 -1.11 2.47; H6 -1.90 0.51 2.42; Ru(s) -1.25 -0.26 -0.06; H(l) -2.18 -3.40 2.62; H(l) 2.31 -2.51 2.54; H(l) 3.29 1.05 2.45"}, "notes": ["Some of the clean face's values are from a cell of another width."], "run_times": ["a search for a fragment's layers with the learned potential PET-MAD (217 atoms): 6,153 s on 16 vCPUs (AMD EPYC).", "anneals by molecular dynamics, and relaxations with a learned potential, and not DFT (139 atoms): 61 s on one shared H100.", "relaxations with a learned potential, and not DFT, 2 runs (139 to 145 atoms): 2 s each on one shared H100.", "rev-vdW-DF2 relaxation of a slab in our DFT code, 8 runs (139 to 145 atoms): 289 to 1,110 s each on 16 vCPUs (AMD EPYC, Intel Xeon).", "rev-vdW-DF2 single point on a slab in our DFT code, with a search for lower electronic states, 5 runs (139 to 145 atoms): 71 to 1,948 s each on 16 vCPUs (AMD EPYC, Intel Xeon).", "a search for a fragment's poses with the learned potential PET-MAD (106 atoms): 143 s on 16 vCPUs (AMD EPYC).", "a search for a fragment's poses among spectators with the learned potential PET-MAD (145 atoms): 520 s on 16 vCPUs (AMD EPYC).", "r²SCAN+rVV10 single point on a slab in our DFT code, with a search for lower electronic states, 2 runs (139 to 145 atoms): 377 to 424 s each on 16 vCPUs (AMD EPYC, Intel Xeon).", "optB88-vdW single point on a slab in our DFT code, with a search for lower electronic states, 2 runs (139 to 145 atoms): 137 to 162 s each on 16 vCPUs (Intel Xeon).", "RPBE single point on a slab in our DFT code, with a search for lower electronic states, 2 runs (139 to 145 atoms): 64 to 305 s each on 16 vCPUs (AMD EPYC, Intel Xeon).", "rev-vdW-DF2 force constants of an adsorbate by finite differences in our DFT code (145 atoms): 1,020 s on 16 vCPUs (AMD EPYC)."]}